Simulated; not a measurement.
{"formula": "LaYAu2Ga2", "space_group": "P-3m1", "property": "Bader charges", "method": {"name": "r²SCAN, with Bader's analysis of the density", "program": "our DFT code", "known_error": "In our tests on over 100 crystals, our DFT code's and VASP's mean charges of an element differed by 0.01 e in the median, and by about 0.3 e at most, in perchlorates, where our DFT code's match a calculation with all the electrons."}, "notes": ["A Bader charge is not an oxidation state: in a salt it's usually smaller, and in an alloy it also counts how the atoms share the space.", "Our own script averages the atoms' charges, and gives any maximum of the density on a bond between two like atoms of a non-metal or metalloid to those atoms.", "Electrons between the atoms, as in an electride, count as an atom's unless the density has a maximum there.", "The values leave out spin–orbit coupling."], "values": {"mean_charges_e": {"La": 1.63, "Y": 1.76, "Au": -1.5, "Ga": -0.2}, "mean_basin_volumes_Å3": {"La": 23.1, "Y": 14.8, "Au": 28.4, "Ga": 19.6}}, "structure": {"cell": {"a": 4.54, "c": 7.491}, "sites": [["La", "1a", 0, 0, 0], ["Y", "1b", 0, 0, 0.5], ["Au", "2d", "1/3", "2/3", 0.2827], ["Ga", "2d", "1/3", "2/3", 0.7175]], "relaxed_in": "r²SCAN", "starting_structure": "a calculated one from the Alexandria database"}, "ground_state": {"method": "r²SCAN", "program": "our DFT code", "energy_above_hull_meV_per_atom": 26, "magnetic_order": "none"}, "run_times": {"this_property": ["Our DFT code, r²SCAN single point with Bader charges (6 atoms, 847 k-points): 15 s on 4 vCPUs (AMD EPYC)."]}}